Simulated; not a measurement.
{"formula": "Mo5Ge3", "space_group": "I4/mcm", "property": "relaxed structure and formation energy", "method": {"name": "r²SCAN", "program": "dft", "known_error": "On alloys and other crystals with few anions or none in our tests, it missed measured formation enthalpies by 0.05 eV per atom and volumes by 1.5% on average."}, "notes": ["A learned potential took the relaxation's first steps, and DFT finished it. No distortion of lower symmetry was looked for, except any that an order of spins or orbitals brings, so the crystal may be unstable against one.", "The hull is built from a list of measured and predicted phases of these elements, in the same method. Most of those were relaxed by a learned potential and then loosely by DFT, which in a few left the potential's cell as it was.", "In our tests the cohesive energies of 22 transition metals missed by 0.4 eV per atom on average, and a compound carries its elements' errors in proportion.", "The states at the Fermi level are averaged over about 0.1 eV.", "A label such as Mo1 counts that element's sites, in the structure's order.", "The formation energy is relative to bcc Mo and diamond Ge."], "structure": {"cell": {"a": 9.848, "c": 4.957}, "sites": [["Mo", "4b", 0, 0.5, 0.25], ["Mo", "16k", 0.0775, 0.2299, 0], ["Ge", "4a", 0, 0, 0.25], ["Ge", "8h", 0.1679, 0.6679, 0]], "relaxed_in": "r²SCAN", "before_relaxation": {"source": "a calculated one from the Materials Project", "space_group": "I4/mcm", "cell": {"a": 9.848, "c": 4.964}, "sites": [["Mo", "4b", 0, 0.5, 0.25], ["Mo", "16k", 0.0773, 0.2298, 0], ["Ge", "4a", 0, 0, 0.25], ["Ge", "8h", 0.168, 0.668, 0]]}}, "values": {"formation_energy_eV_per_atom": -0.105, "energy_above_hull_meV_per_atom": 47, "cohesive_energy_eV_per_atom": 5.08, "band_gap_eV": 0.0, "states_at_fermi_level_per_eV_per_atom": 0.53, "unenhanced_sommerfeld_coefficient_mJ_per_K2_per_mol_of_atoms": 1.25, "density_g_per_cm3": 9.64, "volume_Å3_per_atom": 15.02, "magnetic_order": "none", "dimensions_of_bonding": 3, "is_polar": false, "nearest_neighbours_Å": {"Ge–Ge": 2.48, "Mo–Mo": 2.48, "Mo–Ge": 2.58}, "neighbours": {"Mo1": "10 Mo (2 at 2.48 and 8 at 3.03 Å) and 4 Ge at 2.65 Å", "Mo2": "6 Ge at 2.58 to 2.82 Å and 9 Mo at 2.68 to 3.38 Å", "Ge1": "2 Ge at 2.48 Å and 8 Mo at 2.69 Å", "Ge2": "10 Mo at 2.58 to 2.82 Å"}, "lowest_mixture_of_other_formulas": [{"formula": "Mo3Ge", "space_group": "Pm-3n", "share_of_atoms": 0.7, "formation_energy_eV_per_atom": -0.155, "structure_is_from": "the Materials Project"}, {"formula": "MoGe2", "space_group": "Pnma", "share_of_atoms": 0.3, "formation_energy_eV_per_atom": -0.144, "structure_is_from": "the Materials Project"}], "energy_above_that_mixture_meV_per_atom": 47}, "measured": ["Measured: band gap 0 eV (metallic, no gap)."], "notes_on_the_results": {"notes": ["Learned potentials relaxed some other structures of this formula and put them higher, and DFT didn't calculate them. The nearest is in space group P6_3/mcm, and is estimated to lie about 105 meV per atom higher.", "The relaxed crystal is itself among the listed phases, one from the Materials Project, and the Materials Project or the COD lists a sample in its space group.", "No lower state came from starting with parallel spins."]}, "run_times": {"relaxation_and_ground_state": ["The learned potential PET-MAD, first guess at the structure, which DFT may not use (16 atoms): 16 s on 4 vCPUs (AMD EPYC).", "r²SCAN single point, 5 runs (16 atoms): from 7 s (160 k-points, light settings) to 39 s (160 k-points, spin-polarised, light settings) on 4 vCPUs (AMD EPYC), summing to 1.8 min.", "r²SCAN relaxation (16 atoms, 160 k-points, 4 steps): 16 s on 16 vCPUs (AMD EPYC).", "r²SCAN single point with band energies (16 atoms, 180 k-points, bands at 129 k-points): 16 s on 16 vCPUs (AMD EPYC).", "Together these used 17 vCPU-minutes."]}}